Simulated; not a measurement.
{"formula": "Sr2Ni4BiSb3", "space_group": "P-4m2", "property": "relaxed structure and formation energy", "method": {"name": "r²SCAN", "program": "our DFT code", "known_error": "On compounds other than oxides and halides in our tests, it missed measured formation enthalpies by 0.06 eV per atom and volumes by 1.6% on average. Its competing phases and elements may have used any of our builds. Put on one zero, their energies agreed within 0.13 meV per atom in nine of ten, but about one magnetic run in fifty ended in another state."}, "notes": ["A learned potential took the relaxation's first steps, and DFT finished it. No distortion of lower symmetry was looked for, except any that an order of spins or orbitals brings, so the crystal may be unstable against one.", "The values with spin–orbit coupling rest on a further run, with no atom moved. All the others leave it out. In our tests on six compounds, our DFT code and VASP differed by 0.01 eV per atom on average in the coupling's effect on the formation energy.", "The hull is built from a list of measured and predicted phases of these elements, in the same method. Most of those were relaxed by a learned potential and then loosely by DFT, which in a few left the potential's cell as it was.", "In our tests the cohesive energies of 22 transition metals missed by 0.4 eV per atom on average, and a compound carries its elements' errors in proportion.", "Without spin–orbit coupling, which lowers free atoms of Tl, Pb, Bi and Po, the cohesive energy is too high.", "The states at the Fermi level are averaged over about 0.1 eV.", "A label such as Ni1 counts that element's sites, in the structure's order.", "Our list of phases has no other structure of this formula, so none was compared."], "values": {"formation_energy_eV_per_atom": -0.507, "energy_above_hull_meV_per_atom": 34, "cohesive_energy_eV_per_atom": 3.72, "band_gap_eV": 0.0, "states_at_fermi_level_per_eV_per_atom": 0.55, "unenhanced_sommerfeld_coefficient_mJ_per_K2_per_mol_of_atoms": 1.3, "density_g_per_cm3": 7.72, "volume_Å3_per_atom": 21.16, "magnetic_order": "none", "formation_energy_with_spin_orbit_eV_per_atom": -0.493, "band_gap_with_spin_orbit_eV": 0.0, "states_at_fermi_level_with_spin_orbit_per_eV_per_atom": 0.58, "dimensions_of_bonding": 3, "is_polar": false, "nearest_neighbours_Å": {"Ni–Sb": 2.55, "Ni–Bi": 2.63, "Sr–Ni": 3.33}, "neighbours": {"Sr": "8 Ni (4 at 3.33 and 4 at 3.49 Å), 6 Sb (4 at 3.42 and 2 at 3.53 Å) and 2 Bi at 3.53 Å [1 more Sb at 3.68 Å]", "Ni1 and Ni2": "4 Sb at 2.59 Å, 4 Ni at 3.21 Å and 4 Sr at 3.33 Å", "Ni3": "3 Sb (1 at 2.55 and 2 at 2.63 Å), 2 Bi at 2.63 Å and 4 Sr at 3.49 Å", "Bi": "4 Ni at 2.63 Å, 4 Sb at 3.21 Å and 4 Sr at 3.53 Å [distorted cuboctahedron]", "Sb1": "4 Ni at 2.63 Å, 4 Bi at 3.21 Å and 4 Sr at 3.53 Å [distorted cuboctahedron]", "Sb2": "5 Ni (1 at 2.55 and 4 at 2.59 Å) and 4 Sr at 3.42 Å [1 more Sr at 3.68 Å]"}, "lowest_mixture_of_other_formulas": [{"formula": "NiSb", "space_group": "P6_3/mmc", "share_of_atoms": 0.44, "formation_energy_eV_per_atom": -0.255, "structure_is_from": "the Materials Project"}, {"formula": "SrBi", "space_group": "P-62m", "share_of_atoms": 0.2, "formation_energy_eV_per_atom": -1.019, "structure_is_by_analogy": true}, {"formula": "Sr5Sb4", "space_group": "Cmce", "share_of_atoms": 0.18, "formation_energy_eV_per_atom": -1.251, "structure_is_by_analogy": true}, {"formula": "Ni", "share_of_atoms": 0.18}], "energy_above_that_mixture_meV_per_atom": 34}, "structure": {"cell": {"a": 4.54, "c": 10.265}, "sites": [["Sr", "2g", 0, 0.5, 0.2368], ["Ni", "1a", 0, 0, 0], ["Ni", "1b", 0.5, 0.5, 0], ["Ni", "2g", 0, 0.5, 0.6293], ["Bi", "1c", 0.5, 0.5, 0.5], ["Sb", "1d", 0, 0, 0.5], ["Sb", "2g", 0, 0.5, 0.878]], "relaxed_in": "r²SCAN", "before_relaxation": {"source": "a calculated one from the Alexandria database", "space_group": "P-4m2", "cell": {"a": 4.583, "c": 10.309}, "sites": [["Sr", "2g", 0, 0.5, 0.236], ["Ni", "1a", 0, 0, 0], ["Ni", "1b", 0.5, 0.5, 0], ["Ni", "2g", 0, 0.5, 0.6307], ["Bi", "1c", 0.5, 0.5, 0.5], ["Sb", "1d", 0, 0, 0.5], ["Sb", "2g", 0, 0.5, 0.8785]]}}, "notes_on_the_results": {"notes": ["The formation energy is relative to fcc Sr (ferromagnetic in r²SCAN, unlike the real metal; the moments lower that metal by about 8 meV per Sr atom), ferromagnetic fcc Ni, rhombohedral Bi and rhombohedral Sb.", "No lower state came from starting with parallel or opposed spins."]}, "run_times": {"relaxation_and_ground_state": ["The learned potential PET-OMat, first guess at the structure, which DFT may not use (10 atoms): 10 s on 4 vCPUs (AMD EPYC).", "Our DFT code, r²SCAN single point, 8 runs: from 14 s (10 atoms, 144 k-points, light settings) to 83 s (20 atoms, 72 k-points, spin-polarised, light settings) on 4 vCPUs, summing to 4.3 min.", "Our DFT code, r²SCAN single point, 2 runs (20 atoms, 72 k-points, spin-polarised, light settings): 24 to 31 s each on 16 vCPUs (AMD EPYC).", "Our DFT code, r²SCAN relaxation (10 atoms, 192 k-points, 4 steps): 10 s on 16 vCPUs (AMD EPYC).", "Our DFT code, r²SCAN single point with band energies (10 atoms, 216 k-points, bands at 121 k-points): 16 s on 16 vCPUs (AMD EPYC).", "Our DFT code, r²SCAN single point with density of states (10 atoms, 147 k-points, 1,176-point k-mesh for the density of states): 18 s on 16 vCPUs (AMD EPYC).", "Our DFT code, r²SCAN+SOC single point with density of states (10 atoms, 147 k-points, 1,176-point k-mesh for the density of states): 53 s on 16 vCPUs (AMD EPYC).", "Together these used 59 vCPU-minutes."]}}